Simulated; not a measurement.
{"formula": "Na4CuAgAs2", "space_group": "C2/m", "property": "band gap", "method": {"name": "HSE06, without phonons or spin–orbit coupling, but for the values that name the coupling", "program": "dft", "known_error": "In our tests on 80 compounds of Cu or Ag, HSE06 missed the measured gap by 0.35 eV on average, and was usually too narrow."}, "notes": ["Coordinates of k are in the reciprocal axes of the conventional cell."], "values": {"band_gap_eV": 1.32, "gap_type": "direct", "valence_top_at": "zone-boundary point k = (0, 1, 0)", "conduction_bottom_at": "zone-boundary point k = (0, 1, 0)", "least_direct_gap_eV": 1.32, "band_gap_with_spin_orbit_eV": 1.28}, "structure": {"cell": {"a": 7.283, "b": 8.793, "c": 5.416, "beta": 92.4}, "sites": [["Na", "8j", 0.1441, 0.3243, 0.2491], ["Cu", "2a", 0, 0, 0], ["Ag", "2c", 0, 0, 0.5], ["As", "4i", 0.2765, 0, 0.233]], "relaxed_in": "r²SCAN", "starting_structure": "a calculated one from the Open Quantum Materials Database"}, "ground_state": {"method": "r²SCAN", "program": "dft", "energy_above_hull_meV_per_atom": 0, "band_gap_eV": 1.0, "magnetic_order": "none"}, "notes_on_the_results": {"notes": ["The gap with spin–orbit coupling is HSE06's, less the 0.04 eV that the coupling takes from the gap in r²SCAN on this structure."]}, "run_times": {"this_property": ["HSE06 single point with band energies (8 atoms, 90 k-points, bands at 6 k-points): 27 s on 16 vCPUs (Intel Xeon).", "r²SCAN+SOC single point with band energies (8 atoms, 96 k-points, with a search for the band edges over many further k-points): 18 s on 16 vCPUs (Intel Xeon).", "Together these used 12 vCPU-minutes.", "Of these, the runs added for a study of the band edges with spin–orbit coupling (methods run: r²SCAN+SOC) used 4.8 vCPU-minutes.", "A calculation may also rest on runs that weren't added for it."]}}